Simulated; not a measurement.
{"material": "amorphous SiO₂/largely crystalline HfO₂ with an oxide layer of 75% Dy and 25% Na", "family": "dipole layers between amorphous silica and largely crystalline hafnia", "design": {"dopant": "Na", "codopant": "Dy", "share": 75}, "added_cations_1e14_per_cm2": {"Dy": 5.44, "Na": 1.81}, "method": "Learned potentials made this structure. NEP89 quenched the two films, and PET-MAD relaxed them, and then, with every mass set to 25 u, melted the middle of the stack at 5000 K, held it at 3200 K for 4.5 ps, cooled it to 1400 K in 9 ps and then to 100 K, and relaxed it. r²SCAN in our DFT code at 500 eV (PAW, Γ point, dipole correction) then relaxed it for up to 12 steps, towards 0.12 eV/Å. Atoms tagged 0 stayed where the potentials put them, and those tagged 2 moved as one body. The undoped stacks' and crystalline oxides' values were calculated beforehand in our DFT code, with the same PAW files. A threshold shift is the vacuum step of a blank, which is the same stack with a layer of HfO₂, less this stack's. The learned potential is poor for open 4f shells, so it melted Y in place of Dy, and only the DFT relaxation tells the two apart. There Dy is trivalent, with its 4f electrons held in the core, so their levels are left out of the gap.", "check_against_measurements": "This method missed its check: for six elements, differences between mean shifts were 0.32 V off, where 0.25 was allowed and predicting no change gives 0.44. That supports a large change's direction, and not its size. The other quantities are unchecked. Measured with Dy alone, in other stacks: about −0.25 V from a 1 nm cap, of which an unknown share reached the interface (Van Elshocht et al., Journal of Vacuum Science and Technology B 27, 209, 2009). No measured shift was compared for Na.", "limits": "There is no silicon channel, gate metal or fixed charge, and the layer was put at the interface by hand. The potentials have no explicit long-range electrostatics. PET-MAD's energies favour large dipoles more than r²SCAN's do, so it probably exaggerates differences between layers. The slab's free faces can set its gap. The melt's height is fixed by an assumed volume for each oxide, which the added thickness mostly repeats.", "note": "This is one small glass. Its step scatters from glass to glass by 0.6 to 1.2 V, depending on the layer, so only the mean of many is a prediction. A state's shares are as our DFT code divides it among the atoms, and another division would give other shares.", "caution": "Some of these results are doubtful; see the notes after them.", "zero_of_the_shifts": "The blank only adds HfO₂ to HfO₂, which should shift nothing, yet its vacuum step lies 0.26 ± 0.05 V from that of the stack with no layer, for an unknown cause. So the zero of these shifts is unsure by about that much, and those from the blank were mostly more negative than the measured ones.", "threshold_shift_of_all_cells_V": {"mean": -0.84, "standard_error": 0.089, "cells": 127, "mean_from_the_stack_with_no_layer": -0.579}, "r2SCAN": {"vacuum_step_hafnia_less_silica_eV": -0.266, "slab_gap_eV": 4.298, "highest_filled_state_shares": {"O": 0.95, "Si": 0.04, "Hf": 0.0, "Dy": 0.0, "Na": 0.0}, "lowest_empty_state_shares": {"O": 0.64, "Si": 0.26, "Hf": 0.02, "Dy": 0.02, "Na": 0.05}, "threshold_shift_V": -1.259, "largest_force_left_eV_per_angstrom": 0.098, "dopants": {"Dy": {"effective_coordination_number": 5.96, "oxygen_bond_angstrom": 2.304, "share_of_its_oxygens_on_Si": 0.37, "share_of_its_oxygens_on_Hf": 0.74}, "Na": {"effective_coordination_number": 4.64, "oxygen_bond_angstrom": 2.412, "share_of_its_oxygens_on_Si": 0.9, "share_of_its_oxygens_on_Hf": 0.1}}, "Si_O_Si_bridges": 44, "oxygens_on_one_Si": 10, "O_O_bonds": 0}, "structure_from_the_learned_potentials": {"cell_angstrom": [10.5, 10.5, 29.0], "elements": "O Si Si O O O Si O O O O Si O Si Si O Si Si O O O Si Si O O O O O O O O O Si O O O Si Si O O O Si O O O O Si O Si O Si O O O O Si O O Si Si O O Si Si O O Si O Si O O O Hf O O Hf O O Hf O O O Hf Hf Hf O O Hf O O Hf O O Hf O O O Hf O O O O O O Hf Hf O O O O O O O O O O O Hf Hf O O O O O O Hf Hf O O Hf O O Hf Hf Hf O O O O Hf O Hf Hf Hf Dy O O O O Dy Dy Na O O O O Na Dy O Dy O Dy", "tags": "110111100111101011111011101101111001010000000011000001100111110010010000122122112221122122111222111111122111211212221221112122122211222221111221111111111111111111", "positions_angstrom": [[1.608, 2.256, 9.005], [1.842, 8.415, 9.415], [0.545, 3.571, 8.807], [2.078, 9.967, 9.914], [10.406, 3.815, 10.259], [8.283, 2.912, 11.668], [8.49, 0.81, 15.378], [4.433, 6.752, 5.22], [5.133, 9.379, 5.716], [0.101, 2.327, 12.459], [4.78, 5.401, 9.4], [9.592, 7.698, 10.561], [9.474, 7.086, 12.027], [8.955, 9.348, 6.856], [4.877, 9.352, 12.18], [5.259, 4.156, 5.276], [2.603, 9.475, 13.432], [10.48, 7.328, 13.267], [2.648, 9.158, 15.038], [3.928, 1.19, 9.326], [0.98, 8.619, 13.251], [8.358, 6.497, 8.11], [1.646, 1.858, 12.789], [6.027, 3.034, 12.765], [8.635, 9.836, 16.07], [4.256, 7.725, 7.657], [8.918, 6.586, 9.596], [0.659, 7.819, 10.299], [6.817, 6.023, 8.033], [10.035, 1.341, 15.371], [4.259, 0.055, 13.162], [8.945, 9.146, 10.438], [5.568, 0.526, 9.557], [9.848, 2.943, 7.832], [9.446, 10.3, 8.07], [2.269, 3.045, 13.667], [4.066, 5.213, 5.654], [2.454, 1.075, 9.887], [5.896, 3.523, 7.686], [5.955, 1.586, 5.76], [10.474, 4.151, 5.543], [6.244, 3.152, 6.14], [1.408, 8.662, 7.893], [2.59, 8.597, 5.652], [10.284, 9.016, 5.931], [8.441, 7.936, 7.43], [6.663, 3.015, 11.288], [9.663, 1.189, 10.235], [6.064, 0.06, 6.374], [7.864, 3.404, 5.953], [1.165, 8.214, 6.36], [2.559, 4.74, 5.206], [1.379, 4.453, 7.709], [7.238, 0.218, 9.421], [3.408, 8.545, 12.317], [1.242, 4.994, 6.158], [0.971, 6.608, 6.189], [2.766, 7.025, 9.415], [9.727, 2.537, 11.105], [8.778, 10.494, 9.547], [5.163, 9.802, 10.648], [6.835, 4.207, 10.105], [9.262, 3.897, 6.618], [3.867, 6.323, 8.447], [2.373, 1.673, 11.378], [5.434, 0.229, 7.874], [4.122, 8.143, 6.059], [5.912, 1.888, 10.45], [6.134, 4.733, 8.747], [9.126, 5.378, 7.26], [7.634, 10.082, 6.217], [3.843, 5.244, 7.253], [3.865, 5.313, 16.968], [5.524, 7.758, 21.977], [5.522, 10.482, 21.784], [1.786, 4.655, 14.712], [9.023, 7.758, 21.976], [7.275, 5.272, 23.738], [0.884, 7.775, 18.466], [7.102, 6.562, 20.034], [9.026, 10.481, 21.784], [0.272, 2.831, 23.789], [9.023, 3.979, 23.366], [8.993, 5.147, 19.438], [7.268, 8.838, 14.626], [3.772, 5.272, 23.739], [9.021, 2.507, 21.976], [3.736, 2.341, 17.46], [3.772, 8.081, 23.791], [7.273, 2.83, 23.794], [9.05, 0.254, 19.599], [0.277, 1.279, 20.216], [9.058, 6.86, 18.324], [9.024, 9.228, 23.367], [0.274, 8.08, 23.79], [0.274, 0.023, 23.741], [5.151, 3.716, 16.837], [2.058, 5.062, 19.714], [9.363, 7.788, 14.407], [7.588, 9.367, 19.232], [7.153, 4.059, 19.593], [2.412, 9.133, 18.328], [5.817, 9.789, 15.471], [0.272, 5.273, 23.739], [2.024, 3.978, 23.365], [6.956, 7.706, 18.241], [3.76, 6.282, 20.263], [0.085, 9.413, 19.319], [7.273, 0.021, 23.741], [3.771, 0.791, 20.111], [1.938, 1.458, 18.009], [9.025, 5.232, 21.781], [9.038, 1.511, 18.065], [2.024, 10.481, 21.784], [5.524, 5.232, 21.783], [5.524, 2.507, 21.978], [7.244, 1.244, 20.141], [5.524, 3.979, 23.366], [7.273, 6.643, 22.265], [2.412, 3.772, 16.615], [3.758, 3.995, 19.05], [0.466, 6.495, 20.098], [2.024, 2.507, 21.976], [0.372, 7.793, 16.585], [3.773, 2.831, 23.792], [3.773, 1.392, 22.267], [5.46, 5.189, 19.729], [7.274, 8.08, 23.793], [2.022, 5.232, 21.782], [2.023, 9.228, 23.366], [3.318, 5.844, 15.206], [2.247, 6.18, 18.043], [0.272, 6.642, 22.264], [5.524, 9.229, 23.367], [0.272, 1.392, 22.266], [2.023, 7.759, 21.974], [3.773, 0.022, 23.742], [5.397, 1.24, 18.099], [8.755, 4.341, 17.565], [1.875, 0.18, 19.57], [3.929, 1.257, 15.845], [7.272, 1.393, 22.267], [3.773, 6.643, 22.265], [5.684, 10.483, 19.623], [0.313, 9.549, 15.261], [6.138, 8.639, 12.925], [7.836, 0.278, 13.937], [1.67, 0.392, 13.488], [0.327, 4.082, 19.205], [4.043, 9.675, 16.628], [7.157, 2.689, 17.857], [3.613, 2.896, 7.981], [5.429, 6.225, 17.982], [7.316, 7.413, 16.221], [7.428, 1.995, 15.726], [5.285, 8.923, 18.384], [8.988, 3.199, 13.949], [0.141, 2.875, 17.26], [10.487, 4.398, 15.574], [9.288, 6.266, 16.214], [0.772, 5.984, 13.6], [5.582, 1.443, 14.319]]}, "structure_after_r2SCAN": {"cell_angstrom": [10.5, 10.5, 29.0], "elements": "O Si Si O O O Si O O O O Si O Si Si O Si Si O O O Si Si O O O O O O O O O Si O O O Si Si O O O Si O O O O Si O Si O Si O O O O Si O O Si Si O O Si Si O O Si O Si O O O Hf O O Hf O O Hf O O O Hf Hf Hf O O Hf O O Hf O O Hf O O O Hf O O O O O O Hf Hf O O O O O O O O O O O Hf Hf O O O O O O Hf Hf O O Hf O O Hf Hf Hf O O O O Hf O Hf Hf Hf Dy O O O O Dy Dy Na O O O O Na Dy O Dy O Dy", "tags": "110111100111101011111011101101111001010000000011000001100111110010010000122122112221122122111222111111122111211212221221112122122211222221111221111111111111111111", "positions_angstrom": [[1.597, 2.268, 9.004], [1.856, 8.444, 9.418], [0.545, 3.571, 8.807], [2.116, 10.004, 9.89], [10.382, 3.867, 10.234], [8.258, 2.983, 11.692], [8.423, 1.157, 15.388], [4.433, 6.752, 5.22], [5.133, 9.379, 5.716], [0.08, 2.431, 12.427], [4.772, 5.391, 9.395], [9.595, 7.754, 10.555], [9.449, 7.236, 12.054], [8.955, 9.348, 6.856], [4.841, 9.529, 12.22], [5.259, 4.156, 5.276], [2.584, 9.71, 13.468], [10.442, 7.629, 13.274], [2.605, 9.41, 15.075], [3.942, 1.274, 9.319], [0.932, 8.927, 13.221], [8.358, 6.497, 8.11], [1.642, 2.065, 12.767], [5.957, 3.228, 12.723], [8.57, 10.183, 16.088], [4.256, 7.725, 7.657], [8.928, 6.63, 9.596], [0.666, 7.862, 10.3], [6.817, 6.023, 8.033], [9.968, 1.677, 15.342], [4.234, 0.265, 13.164], [8.964, 9.211, 10.429], [5.563, 0.588, 9.556], [9.848, 2.943, 7.832], [9.446, 10.3, 8.07], [2.213, 3.332, 13.57], [4.066, 5.213, 5.654], [2.471, 1.118, 9.891], [5.896, 3.523, 7.686], [5.955, 1.586, 5.76], [10.474, 4.151, 5.543], [6.244, 3.152, 6.14], [1.408, 8.662, 7.893], [2.59, 8.597, 5.652], [10.284, 9.016, 5.931], [8.441, 7.936, 7.43], [6.649, 3.101, 11.287], [9.619, 1.265, 10.214], [6.064, 0.06, 6.374], [7.864, 3.404, 5.953], [1.165, 8.214, 6.36], [2.559, 4.74, 5.206], [1.379, 4.453, 7.709], [7.229, 0.256, 9.406], [3.371, 8.737, 12.375], [1.242, 4.994, 6.158], [0.971, 6.608, 6.189], [2.778, 7.044, 9.421], [9.685, 2.607, 11.094], [8.769, 10.544, 9.536], [5.132, 9.902, 10.666], [6.873, 4.254, 10.086], [9.262, 3.897, 6.618], [3.867, 6.323, 8.447], [2.369, 1.746, 11.369], [5.434, 0.229, 7.874], [4.122, 8.143, 6.059], [5.942, 1.949, 10.443], [6.134, 4.733, 8.747], [9.126, 5.378, 7.26], [7.634, 10.082, 6.217], [3.843, 5.244, 7.253], [3.796, 5.73, 16.931], [5.431, 8.241, 21.936], [5.43, 10.964, 21.742], [1.772, 4.931, 14.682], [8.931, 8.241, 21.934], [7.183, 5.755, 23.697], [0.815, 8.218, 18.44], [6.992, 7.036, 20.001], [8.933, 10.964, 21.743], [0.18, 3.314, 23.747], [8.931, 4.462, 23.324], [8.913, 5.573, 19.413], [7.212, 9.158, 14.662], [3.68, 5.755, 23.697], [8.929, 2.99, 21.934], [3.682, 2.746, 17.47], [3.68, 8.563, 23.749], [7.18, 3.313, 23.753], [8.969, 0.684, 19.57], [0.186, 1.738, 20.169], [8.977, 7.267, 18.301], [8.932, 9.711, 23.326], [0.181, 8.563, 23.749], [0.182, 0.506, 23.7], [5.099, 4.132, 16.889], [1.983, 5.512, 19.685], [9.324, 8.146, 14.384], [7.504, 9.805, 19.207], [7.073, 4.523, 19.568], [2.334, 9.572, 18.314], [5.744, 10.11, 15.484], [0.18, 5.756, 23.697], [1.931, 4.461, 23.324], [6.883, 8.137, 18.216], [3.671, 6.746, 20.215], [0.001, 9.853, 19.288], [7.181, 0.504, 23.7], [3.685, 1.275, 20.047], [1.858, 1.878, 17.966], [8.932, 5.715, 21.74], [8.955, 1.916, 18.018], [1.932, 10.964, 21.742], [5.431, 5.715, 21.741], [5.431, 2.99, 21.937], [7.157, 1.703, 20.083], [5.431, 4.462, 23.324], [7.18, 7.126, 22.224], [2.368, 4.161, 16.584], [3.664, 4.434, 19.038], [0.402, 6.96, 20.066], [1.931, 2.99, 21.935], [0.286, 8.193, 16.569], [3.681, 3.314, 23.75], [3.68, 1.875, 22.225], [5.37, 5.645, 19.691], [7.181, 8.563, 23.751], [1.93, 5.715, 21.741], [1.931, 9.711, 23.325], [3.309, 6.137, 15.126], [2.168, 6.606, 17.99], [0.18, 7.125, 22.223], [5.432, 9.712, 23.326], [0.179, 1.875, 22.224], [1.93, 8.242, 21.933], [3.681, 0.505, 23.701], [5.333, 1.62, 18.048], [8.701, 4.743, 17.546], [1.784, 0.631, 19.54], [3.877, 1.662, 15.833], [7.18, 1.876, 22.226], [3.68, 7.126, 22.223], [5.613, 10.912, 19.596], [0.241, 9.905, 15.215], [6.106, 8.848, 12.972], [7.754, 0.6, 13.954], [1.68, 0.654, 13.563], [0.251, 4.529, 19.186], [3.954, 10.098, 16.651], [7.082, 3.102, 17.855], [3.568, 2.957, 7.969], [5.348, 6.674, 17.935], [7.281, 7.75, 16.202], [7.352, 2.338, 15.726], [5.209, 9.343, 18.377], [9.044, 3.496, 13.951], [0.067, 3.272, 17.273], [10.462, 4.723, 15.552], [9.248, 6.615, 16.206], [0.758, 6.319, 13.655], [5.548, 1.709, 14.324]]}, "notes_on_the_results": {"known_limit": "Where our DFT code holds a lanthanide's 4f shell in the core, it uses pslibrary's PAW files with an added f projector. That projector was set by agreement with VASP, so a repeat in VASP isn't wholly independent. "}, "run_times": ["melt and quench of 2 cells with the learned potential PET-MAD, 64 runs (162 atoms): 2,286 to 7,151 s each on 4 vCPUs (AMD EPYC, Intel Xeon).", "r²SCAN relaxation in our DFT code, 127 runs (162 atoms): 120 to 1,140 s each on 16 vCPUs (AMD EPYC, Intel Xeon).", "HSE06 single point in our DFT code, 4 runs (162 atoms): 818 to 1,476 s each on 16 vCPUs (Intel Xeon)."]}